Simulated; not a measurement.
{"material": "amorphous Zn₀.₇Sc₀.₃O₁.₁₅ on 4H-SiC", "family": "amorphous insulators on GaN and silicon carbide", "design": {"channel": "4H-SiC", "host": "Zn", "guest": "Sc", "share": 0.3, "nitrogen": 0}, "what": "one periodic stack of amorphous Zn₀.₇Sc₀.₃O₁.₁₅ and 4H-SiC(0001), with two interfaces", "formula": "Sc16Zn38C120H24O74Si120", "method": "Quenched from the melt with the learned potential PET-MAD, and partly relaxed in r²SCAN with the channel's inner planes held. The barriers use this stack's line-up, HSE06 edges for the channel, and dielectric-dependent PBE0 edges for the vibrating glass. The channel is two mirrored halves, whose backs are capped with hydrogen and face each other across a gap.", "check_against_measurements": {"summary": "Barriers for holes were compared with 18 photoemission values from three groups, mostly of simple oxides on GaN. A change of insulator within one group's values was 0.63 eV off, against 1.03 eV for predicting no change, but among the metal oxides alone it was hardly better than predicting no change. Barriers for electrons failed the same check (1.6 eV off, no better than no change), and oxynitrides, the interface's own dipole and the other properties are unchecked.", "properties": {"barrier for holes": {"bar": "missed, with an error in a change of 0.63 eV, where 0.5 was allowed and predicting no change gives 1.03", "least_change_taken_as_resolved": "0.65 eV"}}, "failed": {"barrier for electrons": "an error in a change of 1.63 eV, against a bar of 0.50 and 1.60 for predicting no change"}}, "known_limit": "Against 12 measured cases on GaN and SiC, ten of this method's conduction edges were within about 0.8 eV, as often high as low. MgO's was about 3 eV too low, and that of an oxide of Al and Ti 1.5 eV too high. So a change in the barrier for electrons between insulators was no better than predicting none.", "caveats": ["By our own rule, a cell is partly crystallised if its cations' strongest Bragg peak is over half a perfect crystal's. Glassy ones have 0.15 to 0.4 of it, and some lie between.", "The hybrid's gaps of these glasses can miss those of real films by about 2 eV either way. Silica's is 9.9 eV against a measured 8.9 (Afanas'ev and Stesmans, 2000), and MgO's barriers on GaN are 2.3 eV for holes and 0.1 for electrons, against a measured 1.2 and 2.8 (Supardan and colleagues, 2019)."], "quench_ps": 14.4, "partly_crystallised": false, "strongest_bragg_peak_of_the_cations": 0.262, "barriers_ev": {"electrons": -1.425, "holes": 2.284}, "r2scan_gap_at_one_k_point_ev": 0.859, "largest_force_left_ev_angstrom": 0.086, "structure_from_learned_potential": {"lattice_angstrom": [[9.228, 5.328, 0.0], [-9.228, 5.328, 0.0], [0.0, 0.0, 46.104]], "sites_fractional": [["Si", 0.0003, 0.5014, 0.5951], ["Si", 0.1668, 0.8346, 0.5954], ["Si", 0.9939, 0.9957, 0.5956], ["Si", 0.1647, 0.3324, 0.5945], ["Si", 0.3344, 0.6709, 0.5945], ["Si", 0.3308, 0.1663, 0.594], ["Si", 0.4989, 0.5001, 0.5949], ["Si", 0.6651, 0.8371, 0.5937], ["Si", 0.5009, 0.0037, 0.5945], ["Si", 0.6675, 0.3362, 0.594], ["Si", 0.8331, 0.6672, 0.5942], ["Si", 0.834, 0.1687, 0.5943], ["C", 0.1665, 0.6679, 0.5814], ["C", 0.3328, 0.0003, 0.581], ["C", 0.1626, 0.1644, 0.5812], ["C", 0.333, 0.5017, 0.5815], ["C", 0.4987, 0.8359, 0.5803], ["C", 0.4993, 0.3342, 0.5809], ["C", 0.6655, 0.6678, 0.5812], ["C", 0.8328, 0.0017, 0.5806], ["C", 0.6671, 0.1692, 0.5808], ["C", 0.8343, 0.5013, 0.5807], ["C", 1.0, 0.8331, 0.5809], ["C", 0.0002, 0.3355, 0.5807], ["Si", 0.1665, 0.6669, 0.5402], ["Si", 0.333, 0.9998, 0.54], ["Si", 0.1654, 0.1659, 0.5402], ["Si", 0.3333, 0.5004, 0.5402], ["Si", 0.4996, 0.8338, 0.5397], ["Si", 0.4998, 0.3335, 0.5399], ["Si", 0.6663, 0.6667, 0.54], ["Si", 0.8336, 0.0004, 0.5399], ["Si", 0.6666, 0.167, 0.5399], ["Si", 0.8337, 0.5002, 0.5399], ["Si", 0.0002, 0.8335, 0.5401], ["Si", 0.0, 0.3338, 0.5399], ["C", 0.1667, 0.5, 0.5263], ["C", 0.3333, 0.8333, 0.5263], ["C", 0.1667, 1.0, 0.5263], ["C", 0.3333, 0.3333, 0.5263], ["C", 0.5, 0.6667, 0.5263], ["C", 0.5, 0.1667, 0.5263], ["C", 0.6667, 0.5, 0.5263], ["C", 0.8333, 0.8333, 0.5263], ["C", 0.6667, 1.0, 0.5263], ["C", 0.8333, 0.3333, 0.5263], ["C", 0.0, 0.6667, 0.5263], ["C", 0.0, 0.1667, 0.5263], ["Si", 0.1667, 0.5, 0.4852], ["Si", 0.3333, 0.8333, 0.4852], ["Si", 0.1667, 1.0, 0.4852], ["Si", 0.3333, 0.3333, 0.4852], ["Si", 0.5, 0.6667, 0.4852], ["Si", 0.5, 0.1667, 0.4852], ["Si", 0.6667, 0.5, 0.4852], ["Si", 0.8333, 0.8333, 0.4852], ["Si", 0.6667, 1.0, 0.4852], ["Si", 0.8333, 0.3333, 0.4852], ["Si", 0.0, 0.6667, 0.4852], ["Si", 0.0, 0.1667, 0.4852], ["C", 0.1667, 0.6667, 0.4715], ["C", 0.3333, 0.0, 0.4715], ["C", 0.1667, 0.1667, 0.4715], ["C", 0.3333, 0.5, 0.4715], ["C", 0.5, 0.8333, 0.4715], ["C", 0.5, 0.3333, 0.4715], ["C", 0.6667, 0.6667, 0.4715], ["C", 0.8333, 0.0, 0.4715], ["C", 0.6667, 0.1667, 0.4715], ["C", 0.8333, 0.5, 0.4715], ["C", 0.0, 0.8333, 0.4715], ["C", 0.0, 0.3333, 0.4715], ["Si", 0.1667, 0.6667, 0.4306], ["Si", 0.3333, 0.0, 0.4306], ["Si", 0.1667, 0.1667, 0.4306], ["Si", 0.3333, 0.5, 0.4306], ["Si", 0.5, 0.8333, 0.4306], ["Si", 0.5, 0.3333, 0.4306], ["Si", 0.6667, 0.6667, 0.4306], ["Si", 0.8333, 0.0, 0.4306], ["Si", 0.6667, 0.1667, 0.4306], ["Si", 0.8333, 0.5, 0.4306], ["Si", 0.0, 0.8333, 0.4306], ["Si", 0.0, 0.3333, 0.4306], ["C", 1.0, 0.5, 0.417], ["C", 0.1667, 0.8333, 0.417], ["C", 0.0, 0.0, 0.417], ["C", 0.1667, 0.3333, 0.417], ["C", 0.3333, 0.6667, 0.417], ["C", 0.3333, 0.1667, 0.417], ["C", 0.5, 0.5, 0.417], ["C", 0.6667, 0.8333, 0.417], ["C", 0.5, 1.0, 0.417], ["C", 0.6667, 0.3333, 0.417], ["C", 0.8333, 0.6667, 0.417], ["C", 0.8333, 0.1667, 0.417], ["Si", 1.0, 0.5, 0.376], ["Si", 0.1667, 0.8333, 0.376], ["Si", 0.0, 0.0, 0.376], ["Si", 0.1667, 0.3333, 0.376], ["Si", 0.3333, 0.6667, 0.376], ["Si", 0.3333, 0.1667, 0.376], ["Si", 0.5, 0.5, 0.376], ["Si", 0.6667, 0.8333, 0.376], ["Si", 0.5, 1.0, 0.376], ["Si", 0.6667, 0.3333, 0.376], ["Si", 0.8333, 0.6667, 0.376], ["Si", 0.8333, 0.1667, 0.376], ["C", 0.1667, 0.6667, 0.3623], ["C", 0.3333, 0.0, 0.3623], ["C", 0.1667, 0.1667, 0.3623], ["C", 0.3333, 0.5, 0.3623], ["C", 0.5, 0.8333, 0.3623], ["C", 0.5, 0.3333, 0.3623], ["C", 0.6667, 0.6667, 0.3623], ["C", 0.8333, 0.0, 0.3623], ["C", 0.6667, 0.1667, 0.3623], ["C", 0.8333, 0.5, 0.3623], ["C", 0.0, 0.8333, 0.3623], ["C", 0.0, 0.3333, 0.3623], ["H", 0.1667, 0.6667, 0.3391], ["H", 0.3333, 0.0, 0.3391], ["H", 0.1667, 0.1667, 0.3391], ["H", 0.3333, 0.5, 0.3391], ["H", 0.5, 0.8333, 0.3391], ["H", 0.5, 0.3333, 0.3391], ["H", 0.6667, 0.6667, 0.3391], ["H", 0.8333, 0.0, 0.3391], ["H", 0.6667, 0.1667, 0.3391], ["H", 0.8333, 0.5, 0.3391], ["H", 0.0, 0.8333, 0.3391], ["H", 0.0, 0.3333, 0.3391], ["Si", 0.0043, 0.5048, 0.9991], ["Si", 0.1682, 0.8345, 0.9999], ["Si", 0.0021, 0.0052, 0.9996], ["Si", 0.171, 0.3362, 0.9996], ["Si", 0.3367, 0.6706, 0.9999], ["Si", 0.3344, 0.1687, 0.9998], ["Si", 0.5044, 0.5042, 0.0006], ["Si", 0.6694, 0.8385, 0.0001], ["Si", 0.5008, 0.0013, 0.9988], ["Si", 0.6677, 0.336, 0.9984], ["Si", 0.8354, 0.6707, 0.9987], ["Si", 0.8343, 0.1724, 0.999], ["C", 0.1691, 0.6692, 0.0136], ["C", 0.3339, 0.002, 0.0132], ["C", 0.1683, 0.1696, 0.0136], ["C", 0.3358, 0.5022, 0.0136], ["C", 0.5022, 0.836, 0.0137], ["C", 0.5016, 0.3353, 0.0132], ["C", 0.6704, 0.6707, 0.0136], ["C", 0.8357, 0.0055, 0.0132], ["C", 0.6676, 0.1699, 0.0129], ["C", 0.8358, 0.5036, 0.0124], ["C", 0.0009, 0.8365, 0.0131], ["C", 0.0037, 0.3375, 0.0128], ["Si", 0.167, 0.667, 0.0544], ["Si", 0.3335, 0.0003, 0.0542], ["Si", 0.1668, 0.1671, 0.0545], ["Si", 0.3335, 0.5002, 0.0545], ["Si", 0.5003, 0.8338, 0.0544], ["Si", 0.5003, 0.3334, 0.0543], ["Si", 0.6675, 0.6673, 0.0545], ["Si", 0.8337, 0.0012, 0.0543], ["Si", 0.6668, 0.1672, 0.054], ["Si", 0.8337, 0.5006, 0.0539], ["Si", 0.9999, 0.8337, 0.0542], ["Si", 0.0007, 0.3341, 0.0541], ["C", 0.1667, 0.5, 0.0681], ["C", 0.3333, 0.8333, 0.0681], ["C", 0.1667, 1.0, 0.0681], ["C", 0.3333, 0.3333, 0.0681], ["C", 0.5, 0.6667, 0.0681], ["C", 0.5, 0.1667, 0.0681], ["C", 0.6667, 0.5, 0.0681], ["C", 0.8333, 0.8333, 0.0681], ["C", 0.6667, 1.0, 0.0681], ["C", 0.8333, 0.3333, 0.0681], ["C", 0.0, 0.6667, 0.0681], ["C", 0.0, 0.1667, 0.0681], ["Si", 0.1667, 0.5, 0.1092], ["Si", 0.3333, 0.8333, 0.1092], ["Si", 0.1667, 1.0, 0.1092], ["Si", 0.3333, 0.3333, 0.1092], ["Si", 0.5, 0.6667, 0.1092], ["Si", 0.5, 0.1667, 0.1092], ["Si", 0.6667, 0.5, 0.1092], ["Si", 0.8333, 0.8333, 0.1092], ["Si", 0.6667, 1.0, 0.1092], ["Si", 0.8333, 0.3333, 0.1092], ["Si", 0.0, 0.6667, 0.1092], ["Si", 0.0, 0.1667, 0.1092], ["C", 0.1667, 0.6667, 0.1229], ["C", 0.3333, 0.0, 0.1229], ["C", 0.1667, 0.1667, 0.1229], ["C", 0.3333, 0.5, 0.1229], ["C", 0.5, 0.8333, 0.1229], ["C", 0.5, 0.3333, 0.1229], ["C", 0.6667, 0.6667, 0.1229], ["C", 0.8333, 0.0, 0.1229], ["C", 0.6667, 0.1667, 0.1229], ["C", 0.8333, 0.5, 0.1229], ["C", 0.0, 0.8333, 0.1229], ["C", 0.0, 0.3333, 0.1229], ["Si", 0.1667, 0.6667, 0.1638], ["Si", 0.3333, 0.0, 0.1638], ["Si", 0.1667, 0.1667, 0.1638], ["Si", 0.3333, 0.5, 0.1638], ["Si", 0.5, 0.8333, 0.1638], ["Si", 0.5, 0.3333, 0.1638], ["Si", 0.6667, 0.6667, 0.1638], ["Si", 0.8333, 0.0, 0.1638], ["Si", 0.6667, 0.1667, 0.1638], ["Si", 0.8333, 0.5, 0.1638], ["Si", 0.0, 0.8333, 0.1638], ["Si", 0.0, 0.3333, 0.1638], ["C", 1.0, 0.5, 0.1774], ["C", 0.1667, 0.8333, 0.1774], ["C", 0.0, 0.0, 0.1774], ["C", 0.1667, 0.3333, 0.1774], ["C", 0.3333, 0.6667, 0.1774], ["C", 0.3333, 0.1667, 0.1774], ["C", 0.5, 0.5, 0.1774], ["C", 0.6667, 0.8333, 0.1774], ["C", 0.5, 1.0, 0.1774], ["C", 0.6667, 0.3333, 0.1774], ["C", 0.8333, 0.6667, 0.1774], ["C", 0.8333, 0.1667, 0.1774], ["Si", 1.0, 0.5, 0.2185], ["Si", 0.1667, 0.8333, 0.2185], ["Si", 0.0, 0.0, 0.2185], ["Si", 0.1667, 0.3333, 0.2185], ["Si", 0.3333, 0.6667, 0.2185], ["Si", 0.3333, 0.1667, 0.2185], ["Si", 0.5, 0.5, 0.2185], ["Si", 0.6667, 0.8333, 0.2185], ["Si", 0.5, 1.0, 0.2185], ["Si", 0.6667, 0.3333, 0.2185], ["Si", 0.8333, 0.6667, 0.2185], ["Si", 0.8333, 0.1667, 0.2185], ["C", 0.1667, 0.6667, 0.2321], ["C", 0.3333, 0.0, 0.2321], ["C", 0.1667, 0.1667, 0.2321], ["C", 0.3333, 0.5, 0.2321], ["C", 0.5, 0.8333, 0.2321], ["C", 0.5, 0.3333, 0.2321], ["C", 0.6667, 0.6667, 0.2321], ["C", 0.8333, 0.0, 0.2321], ["C", 0.6667, 0.1667, 0.2321], ["C", 0.8333, 0.5, 0.2321], ["C", 0.0, 0.8333, 0.2321], ["C", 0.0, 0.3333, 0.2321], ["H", 0.1667, 0.6667, 0.2553], ["H", 0.3333, 0.0, 0.2553], ["H", 0.1667, 0.1667, 0.2553], ["H", 0.3333, 0.5, 0.2553], ["H", 0.5, 0.8333, 0.2553], ["H", 0.5, 0.3333, 0.2553], ["H", 0.6667, 0.6667, 0.2553], ["H", 0.8333, 0.0, 0.2553], ["H", 0.6667, 0.1667, 0.2553], ["H", 0.8333, 0.5, 0.2553], ["H", 0.0, 0.8333, 0.2553], ["H", 0.0, 0.3333, 0.2553], ["Zn", 0.5795, 0.592, 0.7595], ["O", 0.0754, 0.4485, 0.8541], ["Zn", 0.4676, 0.595, 0.8142], ["O", 0.1376, 0.6752, 0.9019], ["Zn", 0.9053, 0.6808, 0.718], ["O", 0.758, 0.1736, 0.8398], ["Zn", 0.0534, 0.0487, 0.8246], ["Zn", 0.9679, 0.2746, 0.8294], ["O", 0.0448, 0.3569, 0.9116], ["O", 0.4933, 0.9895, 0.9645], ["O", 0.8405, 0.1861, 0.9636], ["O", 0.7373, 0.5987, 0.6865], ["O", 0.1524, 0.9697, 0.8575], ["O", 0.0031, 0.0113, 0.9638], ["O", 0.0594, 0.8772, 0.7335], ["Sc", 0.2188, 0.4142, 0.8843], ["O", 0.552, 0.7329, 0.7362], ["O", 0.6861, 0.1656, 0.9057], ["Zn", 0.1572, 0.0041, 0.6494], ["O", 0.9422, 0.4976, 0.7414], ["O", 0.8835, 0.0292, 0.9104], ["Zn", 0.3605, 0.6969, 0.7232], ["O", 0.5, 0.3649, 0.9135], ["O", 0.3399, 0.6821, 0.6306], ["O", 0.1579, 0.826, 0.9644], ["O", 0.3281, 0.8259, 0.8309], ["O", 0.5597, 0.9616, 0.79], ["Sc", 0.9988, 0.3155, 0.6579], ["Zn", 0.8583, 0.179, 0.7627], ["Zn", 0.5587, 0.5732, 0.7002], ["O", 0.7698, 0.6117, 0.7541], ["Sc", 0.1171, 0.5487, 0.7651], ["O", 0.4016, 0.0688, 0.7337], ["O", 0.6697, 0.3433, 0.6299], ["Zn", 0.5308, 0.6845, 0.8837], ["Zn", 0.7589, 0.42, 0.7622], ["O", 0.0096, 0.3231, 0.7861], ["O", 0.327, 0.164, 0.6293], ["Zn", 0.1967, 0.3809, 0.7065], ["O", 0.4946, 0.2707, 0.8465], ["O", 0.3291, 0.8014, 0.6902], ["Zn", 0.1834, 0.5143, 0.9412], ["O", 0.1797, 0.5001, 0.6751], ["Sc", 0.7669, 0.0748, 0.8803], ["Zn", 0.6564, 0.2649, 0.8325], ["O", 0.8392, 0.1792, 0.6296], ["O", 0.0082, 0.6612, 0.6837], ["O", 0.3388, 0.6663, 0.9646], ["O", 0.6619, 0.8442, 0.6289], ["O", 0.8273, 0.6612, 0.6297], ["O", 0.0131, 0.5146, 0.9632], ["O", 0.6367, 0.0192, 0.6858], ["O", 0.8386, 0.6777, 0.9622], ["O", 0.2312, 0.4898, 0.7413], ["Sc", 0.0442, 0.0339, 0.8858], ["O", 0.1611, 0.3346, 0.6299], ["O", 0.5114, 0.5097, 0.965], ["O", 0.2179, 0.227, 0.8916], ["O", 0.6754, 0.8375, 0.9647], ["Zn", 0.5227, 0.1092, 0.77], ["O", 0.6575, 0.7302, 0.7958], ["O", 0.5649, 0.7241, 0.677], ["Sc", 0.2182, 0.3438, 0.7753], ["Zn", 0.5578, 0.9388, 0.8325], ["Zn", 0.3574, 0.8016, 0.7881], ["Zn", 0.2186, 0.9211, 0.8233], ["Zn", 0.1729, 0.008, 0.7658], ["O", 0.4907, 0.4895, 0.6309], ["O", 0.8321, 0.339, 0.6763], ["Zn", 0.3364, 0.5015, 0.6516], ["Zn", 0.9828, 0.4808, 0.889], ["Zn", 0.5187, 0.0728, 0.9293], ["O", 0.1973, 0.1915, 0.7449], ["O", 0.663, 0.6979, 0.9135], ["O", 0.7166, 0.2169, 0.7429], ["O", 0.1705, 0.8361, 0.6311], ["O", 0.3273, 0.17, 0.9641], ["O", 0.8441, 0.4939, 0.9144], ["O", 0.3362, 0.0593, 0.7927], ["O", 0.0243, 0.8707, 0.9148], ["O", 0.1818, 0.0744, 0.6883], ["O", 0.2779, 0.5855, 0.7973], ["Sc", 0.0148, 0.0425, 0.7161], ["O", 0.3522, 0.5493, 0.9128], ["Sc", 0.0079, 0.6722, 0.9356], ["Zn", 0.6718, 0.4986, 0.9345], ["O", 0.2518, 0.7574, 0.7523], ["Sc", 0.4152, 0.2654, 0.8075], ["Sc", 0.829, 0.8485, 0.9364], ["O", 0.178, 0.336, 0.9631], ["Zn", 0.6948, 0.9019, 0.7093], ["O", 0.0009, 0.5054, 0.6311], ["Sc", 0.3542, 0.2076, 0.7095], ["Zn", 0.9939, 0.1876, 0.9408], ["Zn", 0.6726, 0.1747, 0.653], ["Sc", 0.5058, 0.8535, 0.6584], ["O", 0.4383, 0.4396, 0.7834], ["Zn", 0.4868, 0.3196, 0.6503], ["O", 0.2092, 0.2293, 0.8101], ["O", 0.5126, 0.0094, 0.63], ["Zn", 0.5758, 0.1249, 0.7096], ["O", 0.9979, 0.2293, 0.7007], ["Zn", 0.1923, 0.9983, 0.9434], ["Zn", 0.1951, 0.8609, 0.8881], ["O", 0.3792, 0.4013, 0.6936], ["Zn", 0.8514, 0.7599, 0.7845], ["Zn", 0.2346, 0.8746, 0.7191], ["Zn", 0.8905, 0.3338, 0.7151], ["Sc", 0.4022, 0.2169, 0.8864], ["Zn", 0.8008, 0.3126, 0.9373], ["O", 0.8325, 0.0015, 0.7473], ["Zn", 0.6624, 0.8788, 0.7705], ["Zn", 0.2431, 0.6203, 0.8394], ["O", 0.5215, 0.2391, 0.6843], ["O", 0.0328, 0.8961, 0.7988], ["Zn", 0.5054, 0.6729, 0.9438], ["O", 0.6084, 0.8837, 0.8669], ["O", 0.6684, 0.342, 0.963], ["O", 0.3921, 0.5634, 0.8529], ["O", 0.3417, 0.0324, 0.9086], ["O", 0.9783, 0.9732, 0.6308], ["Sc", 0.8308, 0.5164, 0.6603], ["Zn", 0.3586, 0.3461, 0.9427], ["Sc", 0.1662, 0.6764, 0.6603], ["O", 0.6238, 0.3056, 0.7917], ["O", 0.9588, 0.1029, 0.8527], ["O", 0.8605, 0.903, 0.6913], ["Sc", 0.7734, 0.7844, 0.6568]]}, "structure_after_r2scan": {"lattice_angstrom": [[9.228, 5.328, 0.0], [-9.228, 5.328, 0.0], [0.0, 0.0, 46.104]], "sites_fractional": [["Si", 0.0005, 0.4983, 0.5949], ["Si", 0.1663, 0.8324, 0.5956], ["Si", 0.9932, 0.9922, 0.5956], ["Si", 0.1641, 0.3292, 0.5942], ["Si", 0.3339, 0.6692, 0.5938], ["Si", 0.3297, 0.1628, 0.594], ["Si", 0.4989, 0.4962, 0.5951], ["Si", 0.6646, 0.834, 0.5937], ["Si", 0.5009, 0.0007, 0.5946], ["Si", 0.6674, 0.3323, 0.5939], ["Si", 0.8333, 0.6642, 0.594], ["Si", 0.8351, 0.1659, 0.594], ["C", 0.1657, 0.6659, 0.5814], ["C", 0.3327, 0.9979, 0.5812], ["C", 0.1622, 0.1617, 0.5813], ["C", 0.3332, 0.4994, 0.5817], ["C", 0.4989, 0.8338, 0.5804], ["C", 0.4991, 0.331, 0.5811], ["C", 0.6652, 0.6649, 0.5815], ["C", 0.8323, 0.9985, 0.5807], ["C", 0.6676, 0.1663, 0.5809], ["C", 0.834, 0.4983, 0.5809], ["C", 0.9998, 0.8307, 0.581], ["C", 0.0003, 0.3331, 0.5806], ["Si", 0.1662, 0.6666, 0.54], ["Si", 0.333, 0.9992, 0.54], ["Si", 0.1651, 0.1651, 0.5401], ["Si", 0.3335, 0.5, 0.5401], ["Si", 0.4997, 0.8336, 0.5396], ["Si", 0.4998, 0.3329, 0.5399], ["Si", 0.6662, 0.6662, 0.5401], ["Si", 0.8335, 0.9998, 0.5398], ["Si", 0.6667, 0.1665, 0.5398], ["Si", 0.8338, 0.4997, 0.5398], ["Si", 0.0003, 0.8331, 0.5401], ["Si", 1.0, 0.3334, 0.5398], ["C", 0.1667, 0.5, 0.5263], ["C", 0.3333, 0.8333, 0.5263], ["C", 0.1667, 1.0, 0.5263], ["C", 0.3333, 0.3333, 0.5263], ["C", 0.5, 0.6667, 0.5263], ["C", 0.5, 0.1667, 0.5263], ["C", 0.6667, 0.5, 0.5263], ["C", 0.8333, 0.8333, 0.5263], ["C", 0.6667, 1.0, 0.5263], ["C", 0.8333, 0.3333, 0.5263], ["C", 0.0, 0.6667, 0.5263], ["C", 0.0, 0.1667, 0.5263], ["Si", 0.1667, 0.5, 0.4852], ["Si", 0.3333, 0.8333, 0.4852], ["Si", 0.1667, 1.0, 0.4852], ["Si", 0.3333, 0.3333, 0.4852], ["Si", 0.5, 0.6667, 0.4852], ["Si", 0.5, 0.1667, 0.4852], ["Si", 0.6667, 0.5, 0.4852], ["Si", 0.8333, 0.8333, 0.4852], ["Si", 0.6667, 1.0, 0.4852], ["Si", 0.8333, 0.3333, 0.4852], ["Si", 0.0, 0.6667, 0.4852], ["Si", 0.0, 0.1667, 0.4852], ["C", 0.1667, 0.6667, 0.4715], ["C", 0.3333, 0.0, 0.4715], ["C", 0.1667, 0.1667, 0.4715], ["C", 0.3333, 0.5, 0.4715], ["C", 0.5, 0.8333, 0.4715], ["C", 0.5, 0.3333, 0.4715], ["C", 0.6667, 0.6667, 0.4715], ["C", 0.8333, 0.0, 0.4715], ["C", 0.6667, 0.1667, 0.4715], ["C", 0.8333, 0.5, 0.4715], ["C", 0.0, 0.8333, 0.4715], ["C", 0.0, 0.3333, 0.4715], ["Si", 0.1667, 0.6667, 0.4306], ["Si", 0.3333, 0.0, 0.4306], ["Si", 0.1667, 0.1667, 0.4306], ["Si", 0.3333, 0.5, 0.4306], ["Si", 0.5, 0.8333, 0.4306], ["Si", 0.5, 0.3333, 0.4306], ["Si", 0.6667, 0.6667, 0.4306], ["Si", 0.8333, 0.0, 0.4306], ["Si", 0.6667, 0.1667, 0.4306], ["Si", 0.8333, 0.5, 0.4306], ["Si", 0.0, 0.8333, 0.4306], ["Si", 0.0, 0.3333, 0.4306], ["C", 1.0, 0.5, 0.417], ["C", 0.1667, 0.8333, 0.417], ["C", 0.0, 0.0, 0.417], ["C", 0.1667, 0.3333, 0.417], ["C", 0.3333, 0.6667, 0.417], ["C", 0.3333, 0.1667, 0.417], ["C", 0.5, 0.5, 0.417], ["C", 0.6667, 0.8333, 0.417], ["C", 0.5, 1.0, 0.417], ["C", 0.6667, 0.3333, 0.417], ["C", 0.8333, 0.6667, 0.417], ["C", 0.8333, 0.1667, 0.417], ["Si", 1.0, 0.5, 0.376], ["Si", 0.1667, 0.8333, 0.376], ["Si", 0.0, 0.0, 0.376], ["Si", 0.1667, 0.3333, 0.376], ["Si", 0.3333, 0.6667, 0.376], ["Si", 0.3333, 0.1667, 0.376], ["Si", 0.5, 0.5, 0.376], ["Si", 0.6667, 0.8333, 0.376], ["Si", 0.5, 1.0, 0.376], ["Si", 0.6667, 0.3333, 0.376], ["Si", 0.8333, 0.6667, 0.376], ["Si", 0.8333, 0.1667, 0.376], ["C", 0.1667, 0.6667, 0.3623], ["C", 0.3333, 0.0, 0.3623], ["C", 0.1667, 0.1667, 0.3623], ["C", 0.3333, 0.5, 0.3623], ["C", 0.5, 0.8333, 0.3623], ["C", 0.5, 0.3333, 0.3623], ["C", 0.6667, 0.6667, 0.3623], ["C", 0.8333, 0.0, 0.3623], ["C", 0.6667, 0.1667, 0.3623], ["C", 0.8333, 0.5, 0.3623], ["C", 0.0, 0.8333, 0.3623], ["C", 0.0, 0.3333, 0.3623], ["H", 0.1667, 0.6667, 0.3391], ["H", 0.3333, 0.0, 0.3391], ["H", 0.1667, 0.1667, 0.3391], ["H", 0.3333, 0.5, 0.3391], ["H", 0.5, 0.8333, 0.3391], ["H", 0.5, 0.3333, 0.3391], ["H", 0.6667, 0.6667, 0.3391], ["H", 0.8333, 0.0, 0.3391], ["H", 0.6667, 0.1667, 0.3391], ["H", 0.8333, 0.5, 0.3391], ["H", 0.0, 0.8333, 0.3391], ["H", 0.0, 0.3333, 0.3391], ["Si", 0.0025, 0.5025, 0.9997], ["Si", 0.1664, 0.8321, 0.0002], ["Si", 0.9998, 0.0029, 1.0], ["Si", 0.1691, 0.3339, 0.0], ["Si", 0.3348, 0.6685, 0.0002], ["Si", 0.3326, 0.1656, 0.0002], ["Si", 0.5023, 0.5019, 0.001], ["Si", 0.6671, 0.836, 0.0005], ["Si", 0.4995, 0.9991, 0.9992], ["Si", 0.6653, 0.3341, 0.9989], ["Si", 0.8335, 0.6685, 0.9994], ["Si", 0.8319, 0.1702, 0.9994], ["C", 0.1677, 0.6674, 0.0138], ["C", 0.3327, 0.9996, 0.0133], ["C", 0.1667, 0.1673, 0.0136], ["C", 0.3342, 0.5006, 0.0137], ["C", 0.5006, 0.834, 0.0138], ["C", 0.4995, 0.3333, 0.0134], ["C", 0.6686, 0.6687, 0.0137], ["C", 0.8338, 0.0035, 0.0132], ["C", 0.6658, 0.1682, 0.0131], ["C", 0.8341, 0.5015, 0.0126], ["C", 0.9996, 0.835, 0.0131], ["C", 0.0019, 0.3351, 0.0129], ["Si", 0.1669, 0.6668, 0.0546], ["Si", 0.3332, 0.9998, 0.0543], ["Si", 0.1665, 0.1667, 0.0546], ["Si", 0.3333, 0.4999, 0.0546], ["Si", 0.5, 0.8334, 0.0545], ["Si", 0.4998, 0.3329, 0.0544], ["Si", 0.6672, 0.667, 0.0546], ["Si", 0.8333, 0.0008, 0.0543], ["Si", 0.6664, 0.1669, 0.0541], ["Si", 0.8334, 0.5003, 0.0541], ["Si", 0.9997, 0.8335, 0.0543], ["Si", 0.0004, 0.3337, 0.0542], ["C", 0.1667, 0.5, 0.0681], ["C", 0.3333, 0.8333, 0.0681], ["C", 0.1667, 1.0, 0.0681], ["C", 0.3333, 0.3333, 0.0681], ["C", 0.5, 0.6667, 0.0681], ["C", 0.5, 0.1667, 0.0681], ["C", 0.6667, 0.5, 0.0681], ["C", 0.8333, 0.8333, 0.0681], ["C", 0.6667, 1.0, 0.0681], ["C", 0.8333, 0.3333, 0.0681], ["C", 0.0, 0.6667, 0.0681], ["C", 0.0, 0.1667, 0.0681], ["Si", 0.1667, 0.5, 0.1092], ["Si", 0.3333, 0.8333, 0.1092], ["Si", 0.1667, 1.0, 0.1092], ["Si", 0.3333, 0.3333, 0.1092], ["Si", 0.5, 0.6667, 0.1092], ["Si", 0.5, 0.1667, 0.1092], ["Si", 0.6667, 0.5, 0.1092], ["Si", 0.8333, 0.8333, 0.1092], ["Si", 0.6667, 1.0, 0.1092], ["Si", 0.8333, 0.3333, 0.1092], ["Si", 0.0, 0.6667, 0.1092], ["Si", 0.0, 0.1667, 0.1092], ["C", 0.1667, 0.6667, 0.1229], ["C", 0.3333, 0.0, 0.1229], ["C", 0.1667, 0.1667, 0.1229], ["C", 0.3333, 0.5, 0.1229], ["C", 0.5, 0.8333, 0.1229], ["C", 0.5, 0.3333, 0.1229], ["C", 0.6667, 0.6667, 0.1229], ["C", 0.8333, 0.0, 0.1229], ["C", 0.6667, 0.1667, 0.1229], ["C", 0.8333, 0.5, 0.1229], ["C", 0.0, 0.8333, 0.1229], ["C", 0.0, 0.3333, 0.1229], ["Si", 0.1667, 0.6667, 0.1638], ["Si", 0.3333, 0.0, 0.1638], ["Si", 0.1667, 0.1667, 0.1638], ["Si", 0.3333, 0.5, 0.1638], ["Si", 0.5, 0.8333, 0.1638], ["Si", 0.5, 0.3333, 0.1638], ["Si", 0.6667, 0.6667, 0.1638], ["Si", 0.8333, 0.0, 0.1638], ["Si", 0.6667, 0.1667, 0.1638], ["Si", 0.8333, 0.5, 0.1638], ["Si", 0.0, 0.8333, 0.1638], ["Si", 0.0, 0.3333, 0.1638], ["C", 1.0, 0.5, 0.1774], ["C", 0.1667, 0.8333, 0.1774], ["C", 0.0, 0.0, 0.1774], ["C", 0.1667, 0.3333, 0.1774], ["C", 0.3333, 0.6667, 0.1774], ["C", 0.3333, 0.1667, 0.1774], ["C", 0.5, 0.5, 0.1774], ["C", 0.6667, 0.8333, 0.1774], ["C", 0.5, 1.0, 0.1774], ["C", 0.6667, 0.3333, 0.1774], ["C", 0.8333, 0.6667, 0.1774], ["C", 0.8333, 0.1667, 0.1774], ["Si", 1.0, 0.5, 0.2185], ["Si", 0.1667, 0.8333, 0.2185], ["Si", 0.0, 0.0, 0.2185], ["Si", 0.1667, 0.3333, 0.2185], ["Si", 0.3333, 0.6667, 0.2185], ["Si", 0.3333, 0.1667, 0.2185], ["Si", 0.5, 0.5, 0.2185], ["Si", 0.6667, 0.8333, 0.2185], ["Si", 0.5, 1.0, 0.2185], ["Si", 0.6667, 0.3333, 0.2185], ["Si", 0.8333, 0.6667, 0.2185], ["Si", 0.8333, 0.1667, 0.2185], ["C", 0.1667, 0.6667, 0.2321], ["C", 0.3333, 0.0, 0.2321], ["C", 0.1667, 0.1667, 0.2321], ["C", 0.3333, 0.5, 0.2321], ["C", 0.5, 0.8333, 0.2321], ["C", 0.5, 0.3333, 0.2321], ["C", 0.6667, 0.6667, 0.2321], ["C", 0.8333, 0.0, 0.2321], ["C", 0.6667, 0.1667, 0.2321], ["C", 0.8333, 0.5, 0.2321], ["C", 0.0, 0.8333, 0.2321], ["C", 0.0, 0.3333, 0.2321], ["H", 0.1667, 0.6667, 0.2553], ["H", 0.3333, 0.0, 0.2553], ["H", 0.1667, 0.1667, 0.2553], ["H", 0.3333, 0.5, 0.2553], ["H", 0.5, 0.8333, 0.2553], ["H", 0.5, 0.3333, 0.2553], ["H", 0.6667, 0.6667, 0.2553], ["H", 0.8333, 0.0, 0.2553], ["H", 0.6667, 0.1667, 0.2553], ["H", 0.8333, 0.5, 0.2553], ["H", 0.0, 0.8333, 0.2553], ["H", 0.0, 0.3333, 0.2553], ["Zn", 0.5328, 0.5571, 0.7555], ["O", 0.0568, 0.4299, 0.8547], ["Zn", 0.4444, 0.5682, 0.8142], ["O", 0.1268, 0.6629, 0.9026], ["Zn", 0.8956, 0.6547, 0.7189], ["O", 0.7344, 0.1511, 0.84], ["Zn", 0.022, 0.0136, 0.8241], ["Zn", 0.9474, 0.2531, 0.8305], ["O", 0.0373, 0.3473, 0.9125], ["O", 0.4948, 0.9863, 0.9649], ["O", 0.8358, 0.1819, 0.9638], ["O", 0.7437, 0.596, 0.6852], ["O", 0.1247, 0.942, 0.8567], ["O", 0.9992, 0.0075, 0.9637], ["O", 0.0442, 0.857, 0.7312], ["Sc", 0.2069, 0.4022, 0.885], ["O", 0.5283, 0.7268, 0.7377], ["O", 0.6704, 0.1527, 0.9061], ["Zn", 0.1559, 0.0034, 0.6499], ["O", 0.9213, 0.4875, 0.7415], ["O", 0.8739, 0.0211, 0.9106], ["Zn", 0.3381, 0.677, 0.7232], ["O", 0.4885, 0.3571, 0.9136], ["O", 0.3379, 0.68, 0.6301], ["O", 0.1535, 0.8214, 0.9646], ["O", 0.3149, 0.8062, 0.8308], ["O", 0.5437, 0.943, 0.7905], ["Sc", 0.002, 0.3102, 0.6581], ["Zn", 0.8364, 0.1588, 0.763], ["Zn", 0.5573, 0.547, 0.6959], ["O", 0.73, 0.5804, 0.7524], ["Sc", 0.0934, 0.5313, 0.7664], ["O", 0.3939, 0.0508, 0.7329], ["O", 0.6702, 0.3346, 0.6301], ["Zn", 0.5151, 0.6684, 0.8847], ["Zn", 0.7273, 0.3942, 0.7597], ["O", 0.9843, 0.3037, 0.7869], ["O", 0.3248, 0.1585, 0.6295], ["Zn", 0.2031, 0.3763, 0.707], ["O", 0.4694, 0.2427, 0.8453], ["O", 0.3225, 0.7914, 0.6903], ["Zn", 0.1781, 0.5088, 0.9419], ["O", 0.1927, 0.4942, 0.6755], ["Sc", 0.7491, 0.0585, 0.8814], ["Zn", 0.6316, 0.2388, 0.8304], ["O", 0.8447, 0.1746, 0.6295], ["O", 0.0063, 0.6409, 0.6841], ["O", 0.335, 0.6628, 0.9648], ["O", 0.6589, 0.8374, 0.6292], ["O", 0.8285, 0.6558, 0.6296], ["O", 0.0108, 0.5113, 0.9637], ["O", 0.6295, 0.0082, 0.6857], ["O", 0.836, 0.6744, 0.9626], ["O", 0.1981, 0.4677, 0.7423], ["Sc", 0.0296, 0.0207, 0.8853], ["O", 0.1612, 0.331, 0.6297], ["O", 0.5083, 0.5061, 0.9652], ["O", 0.2051, 0.2134, 0.89], ["O", 0.6716, 0.8327, 0.965], ["Zn", 0.4977, 0.0802, 0.77], ["O", 0.6281, 0.7033, 0.7957], ["O", 0.5531, 0.7054, 0.6771], ["Sc", 0.1886, 0.3175, 0.7757], ["Zn", 0.5447, 0.9214, 0.8333], ["Zn", 0.3432, 0.7788, 0.7882], ["Zn", 0.2084, 0.9045, 0.8247], ["Zn", 0.1342, 0.9713, 0.7666], ["O", 0.4899, 0.4814, 0.6315], ["O", 0.8295, 0.328, 0.6762], ["Zn", 0.337, 0.5058, 0.648], ["Zn", 0.9705, 0.4684, 0.8901], ["Zn", 0.5, 0.0589, 0.9295], ["O", 0.1719, 0.1605, 0.7471], ["O", 0.6552, 0.6878, 0.9138], ["O", 0.7064, 0.2045, 0.7414], ["O", 0.1682, 0.8321, 0.6316], ["O", 0.324, 0.1628, 0.9643], ["O", 0.8342, 0.4835, 0.9154], ["O", 0.3061, 0.0291, 0.7918], ["O", 0.0151, 0.8622, 0.9151], ["O", 0.1769, 0.0803, 0.6884], ["O", 0.2523, 0.5635, 0.7978], ["Sc", 0.0024, 0.0325, 0.7154], ["O", 0.3438, 0.5402, 0.9131], ["Sc", 0.0003, 0.6628, 0.9372], ["Zn", 0.6629, 0.492, 0.9344], ["O", 0.2324, 0.7391, 0.753], ["Sc", 0.3855, 0.237, 0.8066], ["Sc", 0.8213, 0.8401, 0.9371], ["O", 0.1749, 0.3318, 0.9634], ["Zn", 0.6751, 0.8784, 0.7101], ["O", 0.0026, 0.4993, 0.6314], ["Sc", 0.3441, 0.1947, 0.7138], ["Zn", 0.9882, 0.1812, 0.9416], ["Zn", 0.6796, 0.1623, 0.6519], ["Sc", 0.5034, 0.8441, 0.6582], ["O", 0.408, 0.4144, 0.7841], ["Zn", 0.4892, 0.3052, 0.6495], ["O", 0.1787, 0.198, 0.81], ["O", 0.5124, 0.0037, 0.6303], ["Zn", 0.5674, 0.1186, 0.7075], ["O", 0.0002, 0.227, 0.701], ["Zn", 0.1794, 0.9925, 0.9444], ["Zn", 0.1765, 0.8469, 0.8892], ["O", 0.3973, 0.4078, 0.7158], ["Zn", 0.8125, 0.7228, 0.7834], ["Zn", 0.2237, 0.8583, 0.7194], ["Zn", 0.8858, 0.3243, 0.7153], ["Sc", 0.3924, 0.2079, 0.8867], ["Zn", 0.7843, 0.2983, 0.9379], ["O", 0.817, 0.9847, 0.7478], ["Zn", 0.6453, 0.8575, 0.7709], ["Zn", 0.2252, 0.6001, 0.8397], ["O", 0.5144, 0.2495, 0.6872], ["O", 0.9936, 0.8598, 0.7981], ["Zn", 0.4998, 0.6686, 0.9445], ["O", 0.5893, 0.8664, 0.8684], ["O", 0.6623, 0.339, 0.9635], ["O", 0.3755, 0.545, 0.8531], ["O", 0.3266, 0.0218, 0.9083], ["O", 0.9755, 0.9677, 0.631], ["Sc", 0.8317, 0.5074, 0.6591], ["Zn", 0.3542, 0.3396, 0.9443], ["Sc", 0.1655, 0.6719, 0.6597], ["O", 0.594, 0.2763, 0.79], ["O", 0.9359, 0.0798, 0.8522], ["O", 0.8457, 0.8982, 0.6907], ["Sc", 0.7748, 0.7806, 0.6559]]}, "definitions": "The barrier for holes is the channel's valence edge less the insulator's, and that for electrons is the insulator's conduction edge less the channel's. By our own rule, the glass's valence edge passes over one filled level for every 20 anions, which in oxides usually puts it 0.2 to 0.7 eV under the highest, and with nitrogen can put it further. Its conduction edge passes over up to as many empty levels that are spread over fewer than ten atoms.", "run_times": ["r²SCAN and HSE06 on the channel's crystal (8 atoms): 8 s on 16 vCPUs (Intel Xeon).", "melt, quench and vibrations of the glass with PET-MAD, 6 runs (129 atoms): 2,349 to 2,525 s each on 4 vCPUs (AMD EPYC).", "r²SCAN relaxation of the glass in the DFT code, 6 runs (129 atoms): 140 to 908 s each on 16 vCPUs (AMD EPYC, Intel Xeon).", "levels of the glass in the DFT code, once with HSE06 and twice with dielectric-dependent PBE0, 6 runs (129 atoms): 448 to 1,075 s each on 16 vCPUs (AMD EPYC, Intel Xeon).", "melt and quench of the insulator on the channel with PET-MAD, 10 runs (296 atoms): 788 to 2,627 s each on 16 vCPUs (AMD EPYC, Intel Xeon).", "r²SCAN relaxation of the stack in the DFT code, 10 runs (392 atoms): 225 to 623 s each on 16 vCPUs (AMD EPYC, Intel Xeon)."]}